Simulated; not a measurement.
{"series": "on bare Ir(111): first a precursor of Mo dissociates at its bond to Cl; and in this step the fragment gives Cl to the face", "what_changes": "the rest of the precursor", "about": "These values are gathered from the members' own records, and the series may have further members that aren't given here. A pair of members is compared in the methods that have both. The methods disagree on it if two put it in opposite orders, each by more than any stated margin, and it's otherwise too close to tell if one is within that margin. Signs are counted likewise. A percentage is null where the mean size is within the margin. Agreement between methods doesn't show that they're right.", "quantities": [{"quantity": "the reaction energy, in eV", "methods_and_checks": ["Plane-wave PAW DFT on slabs in the DFT code, with no zero-point terms. A learned potential proposed the structures, r²SCAN+rVV10 converged them, and any other method is a single point on those. This sort of step hasn't been checked against measurements. Where 17 of our saddles' energies from the gas were set against experiments, mostly for small molecules on silicon and metals, r²SCAN+rVV10 was off by 0.38 eV on average (70% of their mean size), and too low in 16. On the same structures the error was 0.30 eV (55%) in rev-vdW-DF2, 0.28 eV (51%) in RPBE. RPBE has no dispersion term, so can put a state that dispersion binds, as it does a large adsorbed molecule, far too high. The methods' agreement is therefore also counted without it."], "members": [{"member": "MoCl₅", "r²SCAN+rVV10": 0.15, "rev-vdW-DF2": 0.02, "RPBE": 0.08}, {"member": "MoO₂Cl₂", "r²SCAN+rVV10": 0.4, "rev-vdW-DF2": 0.4, "RPBE": 0.53}], "agreement": {"margin": 0.03, "all methods but RPBE": {"on_each_member's_sign": {"agree": 1, "disagree": 0, "too_close_to_tell": 1}, "on_each_pair's_order": {"agree": 1, "disagree": 0}}, "all methods": {"on_each_member's_sign": {"agree": 1, "disagree": 0, "too_close_to_tell": 1}, "on_each_pair's_order": {"agree": 1, "disagree": 0}}, "rev-vdW-DF2 against r²SCAN+rVV10": {"on_each_member's_sign": {"agree": 1, "disagree": 0, "too_close_to_tell": 1}, "on_each_pair's_order": {"agree": 1, "disagree": 0}, "mean_difference": -0.065, "mean_absolute_difference_as_percent_of_the_mean_size": 23.6, "mean_absolute_difference_in_changes_between_members_as_percent_of_their_mean_size": 52.0}, "RPBE against r²SCAN+rVV10": {"on_each_member's_sign": {"agree": 2, "disagree": 0}, "on_each_pair's_order": {"agree": 1, "disagree": 0}, "mean_difference": 0.03, "mean_absolute_difference_as_percent_of_the_mean_size": 36.4, "mean_absolute_difference_in_changes_between_members_as_percent_of_their_mean_size": 80.0}}}]}